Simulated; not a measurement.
{"formula": "SrMg3SiN4", "space_group": "I4_1/a", "property": "the gap and the moments in a hybrid functional", "method": {"name": "a hybrid functional, starting from the crystal as relaxed in r²SCAN", "program": "dft", "settings": {"hybrid": "PBE0"}, "run_in": "PBE0", "as_run": ["The DFT code calculated the crystal as relaxed in r²SCAN, with no atom moved, in PBE0, which has 25% exact exchange at every range, with the rest of exchange and correlation from PBE."], "in_general": "Bands and any moments are made self-consistent in the hybrid from the ground state's magnetic order, with atoms held and without spin–orbit coupling. The less a crystal screens, the more exact exchange it needs. In our tests against 125 nonmagnetic solids' measured gaps, HSE06 was mostly nearer where PBE0 gave under 5 eV, which averaged 0.5 too wide. PBE0 was nearer above. Beyond 6.5 eV both fell short. The DFT code gives the levels and the moments, and our own scripts find the band edges among them."}, "notes": ["The DFT code calculated the crystal as relaxed in r²SCAN, with no atom moved, in PBE0, which has 25% exact exchange at every range, with the rest of exchange and correlation from PBE."], "values": {"band_gap_by_PBE0_in_eV": 4.47}, "structure": {"origin_choice": 2, "cell": {"a": 11.519, "c": 13.543}, "sites": [["Sr", "16f", 0.2393, 0.0113, 0.3248], ["Mg", "16f", 0.0032, 0.3898, 0.8204], ["Mg", "16f", 0.0213, 0.4104, 0.5604], ["Mg", "16f", 0.0264, 0.4044, 0.0621], ["Si", "16f", 0.0358, 0.427, 0.3064], ["N", "16f", 0.0436, 0.096, 0.4171], ["N", "16f", 0.0531, 0.0767, 0.2001], ["N", "16f", 0.0804, 0.0749, 0.6856], ["N", "16f", 0.0934, 0.086, 0.9485]], "relaxed_in": "r²SCAN", "starting_structure": "a measured one from the Crystallography Open Database"}, "notes_on_the_results": {"notes": ["Band gap (PBE0): 4.47 eV, indirect, from a point near k = (0, 0, 0.83) to Γ. The least direct gap is 4.83 eV, at Γ. r²SCAN's own gap is 3.16 eV, and its least direct gap is 3.49 eV. Here k is in the reciprocal axes of the conventional cell."]}, "run_times": {"this_calculation": ["PBE0 single point with band energies (72 atoms, 2×2×2 k-mesh, bands at 3 k-points): 42 s on 32 vCPUs (AMD EPYC)."]}}